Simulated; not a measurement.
{"formula": "CaCoB4", "space_group": "Pbam", "property": "plasma frequency and Fermi velocity", "method": {"name": "r²SCAN", "program": "The DFT code and BoltzTraP2 26.3.1", "known_error": "In our tests on 28 metals, its plasma frequencies missed the measured ones by 13% in the median and were mostly too high, most of all in the magnets Fe and FeSn, at 1.7 and 2.6 times the measured."}, "notes": ["BoltzTraP2 interpolated the bands from 176 irreducible k-points. The sums over the Fermi surface are at 300 K, without spin–orbit coupling. The plasma frequency is Drude's, unscreened. All electrons are taken to have one mean free path λ, which isn't calculated. Correlations that make electrons heavier are left out.", "The remaining notes are on the crystal's structure and ground state.", "r²SCAN puts the magnetic metals Cr, Fe and Co too low in energy beside many of their compounds, so one that has been made can seem unstable, most of all where that element is among its competing phases."], "structure": {"cell": {"a": 5.919, "b": 11.458, "c": 3.297}, "sites": [["Ca", "4g", 0.1263, 0.1509, 0], ["Co", "4g", 0.1332, 0.4122, 0], ["B", "4h", 0.024, 0.6889, 0.5], ["B", "4h", 0.1109, 0.5457, 0.5], ["B", "4h", 0.1412, 0.9683, 0.5], ["B", "4h", 0.2202, 0.8177, 0.5]], "relaxed_in": "r²SCAN", "starting_structure": "a calculated one from the Alexandria database"}, "values": {"plasma_frequency_eV": 1.9, "rms_fermi_velocity_1e5_m_per_s": 3.2, "resistivity_times_mean_free_path_1e-16_ohm_m2": 45.0, "lowest_plasma_frequency_eV": 1.61, "highest_plasma_frequency_eV": 2.15, "resistivity_times_mean_free_path_along_best_axis_1e-16_ohm_m2": 37.7, "resistivity_times_mean_free_path_along_worst_axis_1e-16_ohm_m2": 60.6}, "ground_state": {"method": "r²SCAN", "program": "dft", "energy_above_hull_meV_per_atom": 53, "magnetic_order": "none"}, "notes_on_the_results": {"notes": ["The plasma frequency is 2.15 eV along b, 1.90 along a and 1.61 along c, with a root mean square of 1.90. On their own k-mesh, these sums have 0.13 states per eV and atom at the Fermi level.", "The resistivity times λ is 37.7 × 10⁻¹⁶ Ω m² along b, 42.3 along a and 60.6 along c, with a harmonic mean of 45.0."]}, "run_times": {"this_property": ["r²SCAN single point with band energies, 3 runs (24 atoms, 216 k-points): from 16 s (bands at 320 k-points) to 28 s (bands at 176 k-points) on 16 vCPUs, summing to 61 s.", "BoltzTraP2, band interpolation and Boltzmann transport, 2 runs (24 atoms, 8 bands): 3 s (70 irreducible k-points) and 3 s (176 irreducible k-points) on 4 vCPUs (Intel Xeon).", "Together these used 17 vCPU-minutes."]}}